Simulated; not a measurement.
{"property": "adsorption energy", "adsorbate": "W(CO)6", "adsorbate_name": "hexacarbonyltungsten", "adsorbate_formula": "C6O6W", "surface": "bare Cu(111)", "series": ["Adsorption of the metal carbonyls on bare Cu(111), changing the metal", "Adsorption of compounds of W on bare Cu(111), changing the ligands", "Adsorption of W(CO)6 on the close-packed faces of bare metals, changing the metal", "Adsorption of W(CO)6 on the metals, nitrides and oxides that meet in selective deposition, changing the surface"], "definition": "The energy of the slab with one adsorbate, less those of the relaxed clean slab and the free adsorbate, so that a negative one means binding. It has no zero-point, thermal or spin–orbit term.", "method": "Plane-wave PAW DFT, with a dipole correction and Gaussian smearing of 0.2 eV, extrapolated to none. r²SCAN+rVV10 relaxed the slabs at a cutoff of 570 eV with a shifted 2×2 mesh, and their energies are single points with a shifted 4×4 mesh. rev-vdW-DF2 and vdW-DF2 each relaxed the lowest structure and its references again, with no search of its own (so a looser form may be lower in it) and with the slab scaled to its own lattice, at 510 eV (570 for vdW-DF2). The free adsorbate is in a box, at Γ with 0.01 eV of smearing, relaxed from a conformer that the learned potential OrbMol chose. The DFT code's cutoffs are the middle of a smooth edge, and its single points have its search for lower electronic states. The slab's runs have no spin, and that with the adsorbate was tested for a magnetic state.", "slab": "The slab was cut from the bulk crystal, with 4 atomic layers. The lowest 2 are held at the bulk's places. Its cell has 64 Cu, and one adsorbate on one side, which is 1.14 per nm².", "search": "The learned potential PET-MAD with D3 and another learned potential proposed poses from 240 starts and 64 further moves. DFT took a few steps in 14 trials, and went on to relax 6. The search was for the whole molecule, and didn't look for its reactions, whose products may lie much lower. Starts were put in contact, so a barrier may lie between the gas and a structure here.", "known_errors": "Against 16 measured energies of NH₃ and small organic molecules on Cu, Ag, Au and Pt, r²SCAN+rVV10 failed our check. It missed them by 0.22 eV on average (31% of their mean), always binding too strongly, and changes between like cases by 0.22 eV (42%). The other methods' errors in the energies were 11% in rev-vdW-DF2, 34% in vdW-DF2 and 55% in RPBE (4 cases). None of those adsorbates had W. Against the RPA on its own structures, on Cu, Ru, Mo and TiN, r²SCAN+rVV10 bound molecules more strongly by 0.42 eV on average (44%, in 38 cases), and atoms and radicals by 0.45 eV (12%, in 17). rev-vdW-DF2 did so by 21% and 13%. In 70 random cases, two searches that were at least as thorough as this one differed by over 0.05 eV in five (by up to 1.2 eV, or about 50%), and in a sixth only one of them found a minimum with the molecule whole. So a lower structure is missed in a few per cent or more. In 25 cases, 1.3 to 2 times the area moved the energy by 0.02 eV on average (1%), and 0.19 at most. On ten metallic faces two more held layers moved CO's and O's energies by 0.06 eV on average (2%), and by 0.13 at most.", "adsorption_energy_eV": {"r²SCAN+rVV10": -0.53, "rev-vdW-DF2": -0.04, "vdW-DF2": -0.35}, "agreement": "The 3 functionals agree on the sign. They span 0.49 eV, or 92% of r²SCAN+rVV10's value.", "lower_product_from_another_start": {"about": "So in r²SCAN+rVV10 the whole adsorbate is at best metastable. The barrier to this wasn't calculated and may be high, and other products may lie lower.", "binding": "It is split into C5O5W (bonded to the surface's Cu) and CO (bonded to the surface's Cu). Within the adsorbate 1 W–C bond opened.", "energy_from_the_same_zero_eV": {"r²SCAN+rVV10": -1.73, "rev-vdW-DF2": -1.16, "vdW-DF2": -0.2}}, "in_r²SCAN+rVV10": {"geometry": {"about": "A bond here is a distance within 0.4 Å of the sum of two covalent radii, or 0.3 Å with H.", "binding": "2 of its C are each bonded to 1 Cu of the surface; 2 of its O are each bonded to 1 Cu of the surface.", "bonds_to_the_surface": {"adsorbate C (which had bonds to 1 O and 1 W) to surface Cu": {"ang": [1.97, 1.97], "bond_index_ICOBI": [0.33, 0.33]}, "adsorbate O (which had bonds to 1 C) to surface Cu": {"ang": [2.38, 2.38], "bond_index_ICOBI": [0.05, 0.05]}}, "height_of_its_lowest_C_over_the_outermost_Cu_ang": 1.94, "its_most_changed_bonds_free_and_adsorbed_ang": {"W–C": [[2.048, 2.211], [2.048, 2.211], [2.048, 1.996], [2.048, 1.996]], "C–O": [[1.142, 1.182], [1.142, 1.182], [1.142, 1.147], [1.142, 1.144]]}, "largest_move_in_the_slab_but_for_H_ang": {"Cu": 0.14}, "shortest_distance_to_its_periodic_images_ang": 3.7}, "parts_of_the_energy_eV": {"straining_the_slab": 0.11, "straining_the_adsorbate": 1.71, "between_its_periodic_images_without_the_slab": -0.01, "joining_the_two_in_those_shapes": -2.34}, "rVV10's_term_within_the_whole_eV": -0.82, "bader_charges_e": {"net_on_the_adsorbate's_atoms": -0.46, "at_its_closest_bonds_before_and_after": {"adsorbate C (which had bonds to 1 O and 1 W)": [0.9, 0.69], "adsorbate O (which had bonds to 1 C)": [-1.17, -1.18], "surface Cu": [-0.03, 0.04]}}, "dipole_of_the_free_adsorbate_debye": 0.0, "work_function_clean_and_covered_eV": [4.93, 4.75], "d_band_centre_of_the_clean_site_from_the_fermi_level_eV": {"Cu": -2.6}, "other_relaxed_structures": [{"binding": "No atom of it is within bonding distance of the surface, and it has no ordinary hydrogen bond.", "energy_from_the_same_zero_eV": -0.47}], "structure": {"about": "In Å, from the slab's nearest atom, with z along the outward normal.", "cell_ang": [[10.07, 0.0, 0.0], [-5.035, 8.721, 0.0], [0.0, 0.0, 27.0]], "adsorbate": ["W -0.48 -1.18 2.61", "C -2.25 -0.16 2.81", "O -3.22 0.39 3.07", "C 0.45 0.66 1.81", "O 0.96 1.66 2.16", "C -1.61 -2.91 1.81", "O -2.23 -3.85 2.16", "C 0.23 -0.14 4.15", "O 0.62 0.44 5.06", "C -1.03 -2.32 4.15", "O -1.33 -2.95 5.06", "C 1.31 -2.21 2.64", "O 2.28 -2.77 2.88"], "nearest_atoms_of_the_slab": ["Cu 0.00 0.00 0.00", "Cu -1.27 -2.19 0.00", "Cu 1.26 2.20 -0.14", "Cu -2.54 -4.38 -0.14", "Cu 1.27 -2.19 -0.11", "Cu -2.53 0.00 -0.13", "Cu 2.55 -0.02 -0.18", "Cu 0.02 -4.39 -0.18", "Cu -1.29 2.19 -0.18", "Cu -3.81 -2.17 -0.18", "Cu 3.78 -2.19 -0.15", "Cu 2.52 -4.37 -0.15", "Cu -0.02 4.37 -0.16", "Cu 3.79 2.16 -0.17", "Cu -5.04 0.00 -0.15", "Cu -3.78 2.17 -0.15"]}}, "as_the_other_functionals_relaxed_it": {"rev-vdW-DF2": {"lattice_longer_by_percent": 1.3, "binding": "2 of its C are each bonded to 1 Cu of the surface.", "bond_from_its_C_to_Cu_ang": 2.02}, "vdW-DF2": {"lattice_longer_by_percent": 5.4, "binding": "No atom of it is within bonding distance of the surface, and it has no ordinary hydrogen bond.", "distance_from_its_O_to_Cu_ang": 3.28}}, "orbital_levels_from_the_vacuum_eV": {"about": "An empty level within 1.2 eV of the vacuum is left out.", "r²SCAN+rVV10": {"free_adsorbate": {"highest_filled": -6.6, "lowest_empty": -2.74}}}, "runs_below": "They are those on the slab with its adsorbate, and any that ran out of memory. The references' had like inputs, and are left out with their warnings. The first steps were stopped after six on purpose, which the DFT code can call a failure.", "run_times": ["relaxations with a learned potential, and not DFT (77 atoms): 52 s on one shared H100.", "search for poses with the learned potential PET-MAD-S 1.6.0 and D3 (77 atoms): 986 s on 16 vCPUs (Intel Xeon).", "r²SCAN+rVV10 first steps from several poses in the DFT code, 4 runs (77 atoms): 588 to 759 s each on 8 vCPUs (AMD EPYC).", "r²SCAN+rVV10 relaxation, 6 runs (77 atoms): 79 to 649 s each on 8 vCPUs (AMD EPYC).", "r²SCAN+rVV10 single point (77 atoms): 778 s on 32 vCPUs (AMD EPYC).", "r²SCAN+rVV10 single point, 2 runs (77 atoms): 315 to 445 s each on 16 vCPUs (AMD EPYC).", "rev-vdW-DF2 relaxation, 2 runs (77 atoms): 539 to 630 s each on 8 vCPUs (AMD EPYC).", "rev-vdW-DF2 single point, 2 runs (77 atoms): 94 to 125 s each on 16 vCPUs (AMD EPYC).", "vdW-DF2 relaxation, 2 runs (77 atoms): 1,050 to 1,097 s each on 8 vCPUs (AMD EPYC).", "vdW-DF2 single point, 2 runs (77 atoms): 116 to 126 s each on 16 vCPUs (AMD EPYC, Intel Xeon)."]}